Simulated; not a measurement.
{"series": "A metal's adatom takes a ligand from the terrace and desorbs (the metal and its face: Co on Co(0001); the element that it takes: Cl; the atoms of that element that it already has: 1; its other ligands, which are O atoms: 0)", "what_changes": "the atoms of that element on the cell's terrace", "about": "These values are gathered from the members' own records, and the series may have further members that aren't given here. A pair of members is compared in the methods that have both. The methods disagree on it if two put it in opposite orders, each by more than any stated margin, and it's otherwise too close to tell if one is within that margin. Signs are counted likewise. A percentage is null where the mean size is within the margin. Agreement between methods doesn't show that they're right.", "quantities": [{"quantity": "the barrier to the ligand's uptake, from the lowest earlier minimum, in eV", "methods_and_checks": ["Plane-wave PAW DFT on slabs in the DFT code, with no zero-point terms. A learned potential proposed the structures, r²SCAN+rVV10 converged them, and any other method is a single point on those. This sort of step hasn't been checked against measurements. In a related check of 14 measured bonds of H, O, Cl and I atoms to metals, r²SCAN+rVV10 overbound by a mean 12% (28% in the four with a halogen), where RPBE erred by 5%. The methods' agreement is therefore also counted without them. Each member's path starts from just one arrangement. So a difference of several tenths of an eV, or as much as a barrier itself, may only reflect the side from which the ligand comes, or a missed path."], "members": [{"member": "1", "note": "Its own record lists a doubt. The barrier counts from before a move of 2.0 Å to the path's start, whose own saddle wasn't located. ", "r²SCAN+rVV10": 0.32, "rev-vdW-DF2": 0.38, "RPBE": 0.55}, {"member": "4", "note": "Its own record lists a doubt. The barrier's saddle is that of the approach across the terrace, with the new bond's atoms still 3.2 Å apart. Its path ends 0.21 eV above the lowest adsorbed product found.", "r²SCAN+rVV10": 0.26, "rev-vdW-DF2": 0.19, "RPBE": 0.22}, {"member": "6", "note": "Its own record lists a doubt. Its path ends 0.19 eV above the lowest adsorbed product found.", "r²SCAN+rVV10": 0.05, "rev-vdW-DF2": 0.09, "RPBE": 0.1}], "agreement": {"margin": 0.03, "rev-vdW-DF2 against r²SCAN+rVV10": {"on_each_member's_sign": {"agree": 3, "disagree": 0}, "on_each_pair's_order": {"agree": 3, "disagree": 0}, "mean_difference": 0.01, "mean_absolute_difference_as_percent_of_the_mean_size": 27.0, "mean_absolute_difference_in_changes_between_members_as_percent_of_their_mean_size": 48.1}, "RPBE against r²SCAN+rVV10": {"on_each_member's_sign": {"agree": 3, "disagree": 0}, "on_each_pair's_order": {"agree": 3, "disagree": 0}, "mean_difference": 0.08, "mean_absolute_difference_as_percent_of_the_mean_size": 50.8, "mean_absolute_difference_in_changes_between_members_as_percent_of_their_mean_size": 100.0}}}, {"quantity": "the reaction energy of the ligand's uptake, to the lowest adsorbed product found, in eV", "methods_and_checks": ["Plane-wave PAW DFT on slabs in the DFT code, with no zero-point terms. A learned potential proposed the structures, r²SCAN+rVV10 converged them, and any other method is a single point on those. This sort of step hasn't been checked against measurements. In a related check of 14 measured bonds of H, O, Cl and I atoms to metals, r²SCAN+rVV10 overbound by a mean 12% (28% in the four with a halogen), where RPBE erred by 5%. The methods' agreement is therefore also counted without them."], "members": [{"member": "1", "note": "Its own record lists a doubt.", "r²SCAN+rVV10": 0.1, "rev-vdW-DF2": 0.07}, {"member": "4", "note": "Its own record lists a doubt.", "r²SCAN+rVV10": -0.18, "rev-vdW-DF2": -0.25, "RPBE": -0.05}, {"member": "6", "note": "Its own record lists a doubt.", "r²SCAN+rVV10": -0.14, "rev-vdW-DF2": -0.5, "RPBE": -0.21}]}, {"quantity": "the desorption energy of the lowest adsorbed product found, in eV", "methods_and_checks": ["Plane-wave PAW DFT on slabs in the DFT code, with no zero-point terms. A learned potential proposed the structures, r²SCAN+rVV10 converged them, and any other method is a single point on those. This sort of step hasn't been checked against measurements. In a related check of 14 measured bonds of H, O, Cl and I atoms to metals, r²SCAN+rVV10 overbound by a mean 12% (28% in the four with a halogen), where RPBE erred by 5%. The methods' agreement is therefore also counted without them."], "members": [{"member": "1", "note": "Its own record lists a doubt.", "r²SCAN+rVV10": 3.18, "rev-vdW-DF2": 3.23, "RPBE": 1.91}, {"member": "4", "note": "Its own record lists a doubt.", "r²SCAN+rVV10": 3.01, "rev-vdW-DF2": 3.23, "RPBE": 1.73}, {"member": "6", "note": "Its own record lists a doubt.", "r²SCAN+rVV10": 2.5, "rev-vdW-DF2": 2.6, "RPBE": 0.91}], "agreement": {"margin": 0.03, "all methods but RPBE": {"on_each_member's_sign": {"agree": 3, "disagree": 0}, "on_each_pair's_order": {"agree": 2, "disagree": 0, "too_close_to_tell": 1}}, "all methods": {"on_each_member's_sign": {"agree": 3, "disagree": 0}, "on_each_pair's_order": {"agree": 2, "disagree": 0, "too_close_to_tell": 1}}, "rev-vdW-DF2 against r²SCAN+rVV10": {"on_each_member's_sign": {"agree": 3, "disagree": 0}, "on_each_pair's_order": {"agree": 2, "disagree": 0, "too_close_to_tell": 1}, "mean_difference": 0.123, "mean_absolute_difference_as_percent_of_the_mean_size": 4.3, "mean_absolute_difference_in_changes_between_members_as_percent_of_their_mean_size": 25.0}, "RPBE against r²SCAN+rVV10": {"on_each_member's_sign": {"agree": 3, "disagree": 0}, "on_each_pair's_order": {"agree": 3, "disagree": 0}, "mean_difference": -1.38, "mean_absolute_difference_as_percent_of_the_mean_size": 47.6, "mean_absolute_difference_in_changes_between_members_as_percent_of_their_mean_size": 47.1}}}, {"quantity": "the reaction energy, to the product in the gas, in eV", "methods_and_checks": ["Plane-wave PAW DFT on slabs in the DFT code, with no zero-point terms. A learned potential proposed the structures, r²SCAN+rVV10 converged them, and any other method is a single point on those. This sort of step hasn't been checked against measurements. In a related check of 14 measured bonds of H, O, Cl and I atoms to metals, r²SCAN+rVV10 overbound by a mean 12% (28% in the four with a halogen), where RPBE erred by 5%. The methods' agreement is therefore also counted without them."], "members": [{"member": "1", "note": "Its own record lists a doubt.", "r²SCAN+rVV10": 3.28, "rev-vdW-DF2": 3.3, "RPBE": 2.14}, {"member": "4", "note": "Its own record lists a doubt.", "r²SCAN+rVV10": 2.83, "rev-vdW-DF2": 2.99, "RPBE": 1.68}, {"member": "6", "note": "Its own record lists a doubt.", "r²SCAN+rVV10": 2.36, "rev-vdW-DF2": 2.11, "RPBE": 0.7}], "agreement": {"margin": 0.03, "all methods but RPBE": {"on_each_member's_sign": {"agree": 3, "disagree": 0}, "on_each_pair's_order": {"agree": 3, "disagree": 0}}, "all methods": {"on_each_member's_sign": {"agree": 3, "disagree": 0}, "on_each_pair's_order": {"agree": 3, "disagree": 0}}, "rev-vdW-DF2 against r²SCAN+rVV10": {"on_each_member's_sign": {"agree": 3, "disagree": 0}, "on_each_pair's_order": {"agree": 3, "disagree": 0}, "mean_difference": -0.0233, "mean_absolute_difference_as_percent_of_the_mean_size": 5.1, "mean_absolute_difference_in_changes_between_members_as_percent_of_their_mean_size": 44.6}, "RPBE against r²SCAN+rVV10": {"on_each_member's_sign": {"agree": 3, "disagree": 0}, "on_each_pair's_order": {"agree": 3, "disagree": 0}, "mean_difference": -1.32, "mean_absolute_difference_as_percent_of_the_mean_size": 46.6, "mean_absolute_difference_in_changes_between_members_as_percent_of_their_mean_size": 56.5}}}]}